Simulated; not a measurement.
{"material": "amorphous Ge₃₉Ga₃₀Se₃₁", "family": "selector and phase-change alloys", "design": {"base": "Ge", "second": "Se", "second_percent": 31, "third": "Ga", "third_percent": 30, "fourth": null, "fourth_percent": 0}, "nominal_atomic_percent": {"Ga": 30.0, "Ge": 39.0, "Se": 31.0}, "method": "One cell of this glass, which learned potentials quenched from the melt and DFT then relaxed. One cell's values scatter about the glass's. The melts were cooled under a load, which was chosen to bring six trial glasses near their measured densities. So fast a quench leaves more disorder than a real glass has, and the composition may really crystallise or unmix. VASP then calculated the cells in r²SCAN+rVV10 at one k-point, without spin. A cell counts as relaxed if no force is over 0.15 eV/Å. A learned potential proposes how the ions follow a strain or a field, and directions in which it slides are pinned. That can leave one cell's modulus a fifth too high. The moduli are Voigt's averages, an upper bound. Neighbours are counted within 0.4 Å of the sum of their covalent radii but not across four-membered rings, and their means are over the atoms. The mean bond length averages each kind of bond's median. The formation energy is from the elements' crystals and molecules, whose runs had their own cutoff and k-meshes, with no correction. The electrons' responses are plain r²SCAN's. The spectrum is of independent electrons on a finer mesh, with the empty bands raised by HSE06's shift. Tauc's line is fitted where α is 100,000 to 400,000 per cm. The index is at 1550 nm, from that spectrum alone. The index leaves out the defects' absorption, below the Tauc gap or under 0.25 eV in r²SCAN. A nearly gapless cell's index can be a fifth from the others'.", "check_against_measurements": {"summary": "Against measurements on chalcogenide films and glasses, this method's mean error, and its root-mean-square error in a change, were: density 3% low and 4% (32 cases, and 1 with no value); Young's modulus 14% low and 20% (32 cases); index 7% high and 11% (18 cases); dielectric constant κ 4% high and 24% (8 cases, and 2 with no value); Tauc gap 22% low and 29% (27 cases). Over amorphous materials of all sorts, they were 1% high and 2% for 50 bond lengths, and 1% high and 13% for 53 coordination numbers. Between like materials the Tauc gap did no better than predicting no change. There were too few cases to judge dielectric constant κ. No formation energy or thermal conductivity was compared.", "properties": {"density": {"bar": "met", "least_change_taken_as_resolved": "10%"}, "Young's modulus": {"bar": "missed, with an error in a change of 20%, against a bar of 13% and 44% for predicting no change", "least_change_taken_as_resolved": "22%"}, "refractive index": {"bar": "missed, with an error in a change of 11%, against a bar of 3.5% and 22% for predicting no change", "least_change_taken_as_resolved": "13%"}, "mean bond length": {"bar": "missed, with an error in a change of 2.7% among films, against a bar of 2% and 22% for predicting no change", "least_change_taken_as_resolved": "4%"}, "mean coordination number": {"bar": "missed, with an error in a change of 13% (15% among films), against a bar of 10% and 69% for predicting no change", "least_change_taken_as_resolved": "17%"}}, "failed": {"Tauc gap, between like materials": "an error in a change of 29%, against a bar of 9% and 24% for predicting no change"}}, "atoms_in_the_cell": {"Ga": 30, "Ge": 39, "Se": 31}, "density_g_per_cm3": 5.054, "youngs_modulus_gpa": 63.94, "mean_coordination": 3.7, "mean_bond_length_angstrom": 2.477, "formation_energy_ev_per_atom": -0.191, "bulk_modulus_gpa": 43.256, "shear_modulus_gpa": 25.502, "failures": [], "structure_from_the_learned_potential": {"cubic_cell_side_angstrom": 13.496, "positions_angstrom": {"Ga": [[12.473, 4.543, 8.679], [9.014, 8.562, 8.317], [3.361, 7.423, 10.742], [6.576, 11.356, 1.046], [3.118, 8.729, 6.918], [12.102, 11.884, 6.653], [4.564, 6.729, 7.115], [7.394, 3.042, 3.772], [13.346, 8.557, 9.411], [13.449, 5.558, 11.936], [5.976, 1.572, 7.362], [0.293, 3.111, 1.874], [3.206, 2.085, 4.212], [11.257, 10.769, 2.889], [0.56, 12.121, 4.014], [5.47, 8.954, 4.065], [4.253, 4.647, 1.108], [12.45, 10.716, 8.764], [1.281, 5.39, 8.29], [4.893, 12.616, 3.949], [0.863, 1.866, 7.311], [5.505, 8.948, 13.162], [2.369, 7.859, 1.223], [11.924, 6.912, 6.103], [3.992, 1.014, 0.353], [5.786, 11.007, 8.037], [11.982, 6.74, 1.817], [2.607, 11.36, 10.152], [9.057, 2.722, 10.539], [10.146, 11.37, 12.185]], "Ge": [[10.804, 1.142, 9.93], [8.794, 4.723, 6.913], [6.774, 9.09, 9.166], [7.752, 11.567, 12.428], [3.905, 12.726, 11.807], [12.191, 6.506, 10.09], [8.606, 4.846, 9.404], [6.967, 1.924, 11.585], [11.471, 9.315, 12.759], [9.289, 12.917, 8.729], [9.868, 8.446, 5.993], [4.358, 2.991, 8.532], [7.876, 5.987, 12.671], [12.954, 2.267, 9.343], [8.437, 6.543, 5.131], [9.855, 6.904, 9.9], [9.246, 7.931, 12.04], [1.11, 4.781, 3.568], [0.249, 13.176, 12.115], [1.825, 3.482, 5.589], [7.286, 9.347, 11.549], [5.361, 7.163, 9.351], [5.814, 0.0, 1.867], [6.786, 13.137, 8.74], [7.407, 2.971, 0.336], [0.121, 11.054, 0.136], [8.415, 5.126, 3.029], [6.293, 13.104, 11.167], [2.314, 10.36, 1.2], [4.265, 11.022, 13.465], [2.786, 11.346, 3.414], [3.437, 3.116, 12.647], [1.135, 2.083, 11.439], [8.792, 10.706, 5.211], [6.692, 5.278, 1.218], [6.525, 5.403, 10.579], [5.15, 3.394, 10.859], [10.552, 4.686, 1.847], [3.309, 4.683, 7.094]], "Se": [[9.765, 12.778, 6.352], [0.244, 7.178, 0.221], [0.423, 12.459, 9.778], [7.954, 2.483, 6.09], [4.043, 7.032, 13.079], [6.244, 10.924, 5.386], [13.284, 0.271, 5.658], [7.992, 1.313, 2.071], [10.095, 10.755, 9.575], [3.069, 9.131, 4.443], [5.038, 3.152, 3.12], [10.659, 8.803, 1.589], [13.227, 6.78, 3.917], [1.717, 9.192, 10.953], [13.082, 3.377, 13.011], [9.555, 4.025, 13.009], [1.979, 1.212, 2.154], [3.323, 11.047, 7.782], [9.122, 11.786, 3.118], [0.842, 7.706, 7.282], [2.757, 1.248, 8.828], [6.698, 9.016, 1.977], [2.068, 5.348, 10.692], [11.556, 2.778, 2.82], [11.265, 0.12, 12.109], [12.582, 10.231, 4.841], [3.085, 6.075, 2.809], [11.231, 4.445, 6.525], [4.251, 0.496, 5.781], [12.649, 12.5, 1.937], [5.995, 6.806, 5.075]]}}, "structure_relaxed_by_dft": {"cubic_cell_side_angstrom": 13.43, "positions_angstrom": {"Ga": [[12.441, 4.558, 8.624], [8.928, 8.623, 8.421], [3.301, 7.406, 10.688], [6.473, 11.328, 1.001], [3.048, 8.658, 6.836], [12.069, 11.746, 6.616], [4.508, 6.685, 7.101], [7.413, 2.971, 3.783], [13.229, 8.485, 9.455], [0.006, 5.51, 11.893], [6.053, 1.652, 7.299], [0.302, 3.032, 1.865], [3.267, 2.028, 4.186], [11.251, 10.704, 2.832], [0.603, 12.145, 3.992], [5.469, 8.907, 4.015], [4.177, 4.615, 1.082], [12.383, 10.638, 8.764], [1.269, 5.272, 8.145], [4.933, 12.612, 3.888], [0.906, 1.764, 7.33], [5.417, 8.85, 13.021], [2.358, 7.826, 1.295], [11.898, 7.059, 5.94], [3.907, 0.821, 0.247], [5.696, 11.019, 7.981], [11.944, 6.703, 1.793], [2.531, 11.344, 10.019], [9.022, 2.724, 10.522], [10.13, 11.368, 12.273]], "Ge": [[10.769, 1.121, 9.897], [8.748, 4.752, 6.871], [6.662, 9.151, 9.164], [7.717, 11.559, 12.373], [3.864, 12.56, 11.72], [12.101, 6.431, 10.108], [8.543, 4.859, 9.356], [6.889, 1.936, 11.547], [11.37, 9.203, 12.668], [9.207, 12.822, 8.732], [9.713, 8.34, 6.078], [4.36, 2.989, 8.435], [7.798, 6.032, 12.628], [12.944, 2.287, 9.298], [8.348, 6.481, 5.062], [9.782, 6.887, 9.886], [9.189, 7.926, 11.984], [1.07, 4.691, 3.565], [0.319, 13.147, 12.065], [1.78, 3.36, 5.556], [7.234, 9.342, 11.52], [5.316, 7.175, 9.316], [5.789, 0.041, 1.807], [6.715, 13.131, 8.691], [7.335, 3.003, 0.342], [0.123, 10.997, 0.077], [8.375, 5.08, 3.004], [6.231, 13.052, 11.123], [2.286, 10.331, 1.233], [4.228, 10.887, 13.394], [2.83, 11.326, 3.421], [3.486, 2.98, 12.579], [1.177, 2.075, 11.373], [8.816, 10.572, 5.106], [6.611, 5.278, 1.222], [6.486, 5.428, 10.549], [5.102, 3.431, 10.752], [10.525, 4.665, 1.841], [3.301, 4.633, 6.969]], "Se": [[9.682, 12.569, 6.337], [0.261, 7.149, 0.213], [0.355, 12.462, 9.678], [8.133, 2.437, 6.085], [3.968, 6.932, 13.04], [6.341, 10.8, 5.374], [13.141, 0.287, 5.659], [7.966, 1.318, 2.036], [10.042, 10.708, 9.611], [3.059, 9.077, 4.383], [5.065, 3.368, 3.393], [10.566, 8.716, 1.617], [13.229, 6.796, 3.858], [1.693, 9.204, 10.948], [13.046, 3.333, 12.95], [9.494, 4.024, 12.963], [2.016, 1.15, 2.135], [3.219, 11.003, 7.656], [9.095, 11.717, 3.074], [0.675, 7.647, 7.208], [2.851, 1.147, 8.772], [6.648, 8.972, 1.938], [2.074, 5.307, 10.551], [11.443, 2.664, 2.708], [11.229, 0.188, 12.136], [12.563, 10.134, 4.78], [3.041, 5.985, 2.851], [11.213, 4.658, 6.458], [4.344, 0.475, 5.792], [12.623, 12.454, 1.929], [5.937, 6.761, 5.025]]}}, "run_times": ["melt and quench on a learned NEP in LAMMPS, and an anneal on PET-MAD-S 1.6, 6 runs (100 atoms): 804 to 1,314 s each on 4 vCPUs (AMD EPYC, Intel Xeon).", "r²SCAN+rVV10 relaxation in VASP, 6 runs (100 atoms): 264 to 825 s each on 16 vCPUs (AMD EPYC, Intel Xeon).", "r²SCAN response to a field in VASP, 4 runs (100 atoms): 1,458 to 2,133 s each on 16 vCPUs (AMD EPYC, Intel Xeon).", "r²SCAN+rVV10 force constants in VASP, 4 runs (100 atoms): 393 to 567 s each on 16 vCPUs (AMD EPYC, Intel Xeon).", "r²SCAN+rVV10 elastic constants in VASP, 6 runs (100 atoms): 512 to 1,207 s each on 16 vCPUs (AMD EPYC, Intel Xeon).", "HSE06 levels in VASP, 4 runs (100 atoms): 103 to 182 s each on 16 vCPUs (AMD EPYC, Intel Xeon).", "r²SCAN optical spectrum in VASP, 4 runs (100 atoms): 300 to 779 s each on 16 vCPUs (AMD EPYC, Intel Xeon)."]}